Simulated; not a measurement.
{"fragment": "TiF4", "formula": "TiF4", "face": "C49-TiSi₂(021)", "about": "Part of a network of reactions for the thermal atomic layer deposition of TiSi2 on itself. The slab was cut from the crystal at rev-vdW-DF2's lattice (a = 3.537, b = 13.585, c = 3.572 Å), and is 8.6 Å thick, with its lowest 56% of atoms held and Si outermost. In rev-vdW-DF2 it had the lowest surface energy, by only 0.1%, of 34 endings of 9 low-index faces that aren't polar, each in its smallest cell, at chemical potentials midway between those of the film's equilibria with its two neighbouring solids. In rev-vdW-DF2's tests of this slab with Cl, CO and an adatom, a finer k-mesh than the energies' moved an energy of adsorption by up to 0.010 eV (0.7%), a wider cell (where the site was the same) by 0.01 eV (0.8%), and more held layers by 0.04 eV (3.3%), where the percentages are of those energies' mean size. By rev-vdW-DF2's static energies this ending would take up more Si even at the film's Si-poor limit, so a lone fragment here binds to a face that would probably be partly covered. The solid TiSi2 of a cycle's reactions is the usual form, against which this one's static energy is -0.015 eV an atom in rev-vdW-DF2. The film is taken to be this form of the crystal, though it may grow in another, or be amorphous.", "method": "Plane-wave PAW DFT. rev-vdW-DF2 made the structures and vibrations, from starts that learned potentials proposed, and r²SCAN+rVV10, optB88-vdW and RPBE are single points on those structures. optB88-vdW is close kin to rev-vdW-DF2, so their agreement shows little, and RPBE has no dispersion, so it binds large fragments too weakly. A star marks what is adsorbed. Each fragment is alone in its cell on a clean face, where a film that grows is crowded and rough. Energies are electronic, with no zero-point energy unless they say so. The slab is Ti30Si60, with its lowest 50 atoms held, in a cell of 1.36 nm² by 27.5 Å, with a dipole correction. Its k-mesh is 2×2 shifted for structures and 3×3 for energies, which are extrapolated from a Gaussian smearing of 0.2 eV. Each energy had a search for lower electronic states. rev-vdW-DF2's also tested for a magnet, and the other methods have spin only where it found one. Free molecules and solids were relaxed in rev-vdW-DF2 too, in cells and meshes of their own, and each method has one cutoff for them and the slab. Atoms count as bonded within 1.22 times the sum of their covalent radii plus 0.1 Å, and hollows of different stacking aren't told apart. Wavenumbers are with the slab held still, so by the reduced mass the stretch of a bond to one of its atoms is too low, by up to about half where that atom is much the lighter.", "search": "The learned potential PET-MAD relaxed 112 starts, which were made by bringing the free molecule down onto the face, so a form that lies behind a barrier isn't among them. It then tried 96 changes to the lowest. Another learned potential relaxed 144 more starts. DFT relaxed 5 of the proposed structures. Its metal stayed off the slab. ", "known_errors": ["Against 9 binding energies of H, O and small molecules on Ru, Rh and Ir, derived from measurements, the mean absolute error was 0.33 eV (29% of the mean size) in rev-vdW-DF2, 0.49 (43%) in r²SCAN+rVV10, 0.33 (29%) in optB88-vdW and 0.29 (25%) in RPBE. In rev-vdW-DF2, all of them were too strong. RPBE's error is mostly that of NH₃ and two alkanes, which it binds too weakly or not at all. In rev-vdW-DF2, 7 differences between them of over 0.2 eV (0.61 on average) were 25% off, and 100% had the right sign. So rev-vdW-DF2 missed our pass mark (0.2 eV and 25%, with differences under 50% off and 85% right in sign). Trends between faces are barely tested. No measured case had a halogen, a precursor or a large ligand, or was on Mo or a compound.", "In all 26 whole reactions that were checked against tabulated enthalpies (of metal halides, carbonyls and RuO₄), all four methods put the way from the gaseous precursor to the film too far uphill, by a mean 1.6 to 1.9 eV a molecule (47% to 57% of the mean size). Their spread doesn't show this error, and how it's shared among the steps is unknown.", "A random 75 early fragments were searched again, about three times as hard and from another seed. In rev-vdW-DF2 that found a state over 0.1 eV lower (3% of a mean formation energy) in 6 of them, by at most 0.8 eV. The larger ones among them had had about 50 to 65 starts on PET-MAD, where later ones have 112."], "adsorption_energy_eV": {"reaction": "TiF4(g) → TiF4*", "rev-vdW-DF2": -0.27, "r²SCAN+rVV10": -0.36, "optB88-vdW": -0.37, "RPBE": 0.17, "range": "0.54 eV, 185% of their mean size (0.10 eV without RPBE)", "signs": "differ, but only by RPBE's"}, "formation_energy_eV": {"reaction": "Ti(solid) + 4 HF(g) → TiF4* + 2 H2(g)", "rev-vdW-DF2": -5.97, "r²SCAN+rVV10": -6.31, "optB88-vdW": -6.35, "RPBE": -5.52, "range": "0.83 eV, 14% of their mean size (0.38 eV without RPBE)", "signs": "agree"}, "desorption": {"about": "Whole, by detailed balance with an ideal gas, assuming that every collision sticks with no barrier, on 15 sites a nm². It may react sooner. The adsorbate's atoms vibrate harmonically on a rigid slab, with imaginary modes and those under 50 cm⁻¹ raised to that, which understates the entropy of what is loosely bound.", "°C": [200, 300, 400], "rev-vdW-DF2_zero_point_change_on_adsorbing_eV": 0.01, "free_energy_of_adsorption_at_10_Pa_eV": {"rev-vdW-DF2": [0.83, 1.04, 1.26], "r²SCAN+rVV10": [0.74, 0.95, 1.16], "optB88-vdW": [0.73, 0.95, 1.16]}, "log10_rate_constant_per_s": {"rev-vdW-DF2": [12.7, 13.0, 13.2], "r²SCAN+rVV10": [11.7, 12.2, 12.5], "optB88-vdW": [11.6, 12.1, 12.5], "range": [1.1, 0.9, 0.7]}, "unbound_at_this_structure_or_too_weakly_bound_for_a_rate_in": ["RPBE"]}, "in_rev-vdW-DF2": {"bonded": "no bond to the slab", "bonds_to_the_slab_Å": "none, and the nearest contact is 3.25 Å", "own_bonds_Å": {"Ti1–F2": 1.78, "Ti1–F3": 1.77, "Ti1–F4": 1.76, "Ti1–F5": 1.77}, "bader_charge_e": -0.16, "bader_charges_e": {"Ti1": 2.31, "F2": -0.65, "F3": -0.62, "F4": -0.58, "F5": -0.62}, "work_function_eV": {"clean": 4.95, "with_it": 5.3}, "largest_move_of_a_slab_atom_Å": 0.04, "wavenumbers_cm-1": "20 21 23 28 59 67 170 171 195 218 219 644 728 731 741", "structure_Å": "Ti1 0.00 0.00 2.88; F2 1.10 1.27 2.29; F3 0.53 -1.66 2.59; F4 0.13 0.15 4.63; F5 -1.72 0.29 2.59"}, "run_times": ["a search for a fragment's poses with the learned potential PET-MAD (95 atoms): 435 s on 16 vCPUs (AMD EPYC).", "relaxations with a learned potential, and not DFT (95 atoms): 21 s on one shared H100.", "rev-vdW-DF2 relaxation of a slab, 6 runs (90 to 95 atoms): 52 to 414 s each on 16 vCPUs (Intel Xeon).", "rev-vdW-DF2 single point on a slab, with a search for lower electronic states, 3 runs (90 to 95 atoms): 22 to 374 s each on 16 vCPUs (AMD EPYC).", "r²SCAN+rVV10 single point on a slab, with a search for lower electronic states, 2 runs (90 to 95 atoms): 124 to 143 s each on 16 vCPUs (AMD EPYC).", "optB88-vdW single point on a slab, with a search for lower electronic states, 2 runs (90 to 95 atoms): 68 to 92 s each on 16 vCPUs (Intel Xeon).", "RPBE single point on a slab, with a search for lower electronic states, 2 runs (90 to 95 atoms): 38 to 68 s each on 16 vCPUs (AMD EPYC, Intel Xeon).", "rev-vdW-DF2 force constants of an adsorbate by finite differences in the DFT code (95 atoms): 531 s on 16 vCPUs (AMD EPYC)."]}